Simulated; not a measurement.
{"formula": "Ca2AgAu4Ga3", "space_group": "P-4m2", "property": "electric field gradients and quadrupole couplings", "method": {"name": "r²SCAN", "program": "dft", "known_error": "These runs use's own PAW data, which differ from the ground state's."}, "notes": ["The gradients are for atoms at rest. Vzz is the tensor's principal value of largest size. A coupling is the size of eQVzz/h, for the isotope's tabulated quadrupole moment Q (Stone, IAEA, INDC(NDS)-0833, 2021). A site's number counts its element's sites in the structure's order.", "Spin–orbit coupling is left out, which can move the gradients at and beside Au. In our tests it moved some heavy elements' by next to nothing, and Bi's in Bi₂Se₃ by over half."], "caution": "Some of these results are doubtful; see the notes after them.", "values": {"sites": {"Ca": {"Vzz_1e21_V_per_m2": 0.91, "asymmetry": 0.25, "isotope": "43Ca", "quadrupole_coupling_size_MHz": 0.894, "highest_NQR_line_MHz": 0.19}, "Ag": {"Vzz_1e21_V_per_m2": 0.76, "asymmetry": 0.0}, "Au1": {"Vzz_1e21_V_per_m2": 2.13, "asymmetry": 0.0, "Vzz_axis": "along c", "isotope": "197Au", "quadrupole_coupling_size_MHz": 28.2, "highest_NQR_line_MHz": 14.1}, "Au2": {"Vzz_1e21_V_per_m2": 2.02, "asymmetry": 0.0, "Vzz_axis": "along c", "isotope": "197Au", "quadrupole_coupling_size_MHz": 26.8, "highest_NQR_line_MHz": 13.4}, "Au3": {"Vzz_1e21_V_per_m2": -12.4, "asymmetry": 0.66, "Vzz_axis": "along c (towards a neighbouring Ga)", "isotope": "197Au", "quadrupole_coupling_size_MHz": 164, "highest_NQR_line_MHz": 87.7}, "Ga1": {"Vzz_1e21_V_per_m2": -2.84, "asymmetry": 0.0, "isotope": "69Ga", "quadrupole_coupling_size_MHz": 11.7, "highest_NQR_line_MHz": 5.87}, "Ga2": {"Vzz_1e21_V_per_m2": -2.15, "asymmetry": 0.09, "isotope": "69Ga", "quadrupole_coupling_size_MHz": 8.87, "highest_NQR_line_MHz": 4.44}}}, "structure": {"cell": {"a": 4.306, "c": 11.146}, "sites": [["Ca", "2g", 0, 0.5, 0.2545], ["Ag", "1a", 0, 0, 0], ["Au", "1c", 0.5, 0.5, 0.5], ["Au", "1d", 0, 0, 0.5], ["Au", "2g", 0, 0.5, 0.8507], ["Ga", "1b", 0.5, 0.5, 0], ["Ga", "2g", 0, 0.5, 0.6281]], "relaxed_in": "r²SCAN", "starting_structure": "a calculated one from the Alexandria database"}, "ground_state": {"method": "r²SCAN", "program": "dft", "energy_above_hull_meV_per_atom": 39, "magnetic_order": "none"}, "notes_on_the_results": {"notes": ["At Au1, a coarser mesh of k-points changes the gradient by 21%.", "At Au2, a coarser mesh of k-points changes the gradient by 17%.", "By Löwdin's projections in the DFT code, Au1's d orbitals hold 9.61 electrons, and dxy + dx²−y² − (dxz + dyz)/2 − dz² is +0.01, with z along the axis of Vzz; Au2's d orbitals hold 9.61 electrons, and dxy + dx²−y² − (dxz + dyz)/2 − dz² is +0.01, with z along the axis of Vzz; Au3's d orbitals hold 9.65 electrons, and dxy + dx²−y² − (dxz + dyz)/2 − dz² is +0.05, with z along the axis of Vzz. These counts move charge from anions to cations, so they compare only between sites with like neighbours, and to about 0.03 electron. A positive imbalance makes Vzz more positive, but uneven p orbitals, which aren't counted, often outweigh it.", "The gradient at Au1, Au2 and Au3 is less sure than the known error says. Those of linear gold(I) were 11 to 38% too small, and those of square-planar gold(III) up to 1.9 mm/s off, most of all where the measured one is near zero.", "At Ca, Ag, Ga1 and Ga2, a coarser mesh of k-points may change the gradient by up to a quarter, or by 0.04 × 10²¹ V/m² where it is small."]}, "run_times": {"this_property": ["r²SCAN single point with electric field gradients (10 atoms, 1,960 k-points): 4.2 min on 4 vCPUs (Intel Xeon).", "r²SCAN single point with electric field gradients on a coarser k-mesh as a check (10 atoms, 968 k-points): 58 s on 4 vCPUs (Intel Xeon).", "r²SCAN single point (10 atoms, 432 k-points): 47 s on 4 vCPUs (AMD EPYC).", "Together these used 24 vCPU-minutes."]}}